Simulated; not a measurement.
{"formula": "TlGe3TaO9", "space_group": "P-6c2", "property": "Bader charges", "method": {"name": "r²SCAN, with Bader's analysis of the density", "program": "our DFT code", "known_error": "In our tests on over 100 crystals, our DFT code's and VASP's mean charges of an element differed by 0.01 e in the median, and by about 0.3 e at most, in perchlorates, where our DFT code's match a calculation with all the electrons."}, "notes": ["A Bader charge is not an oxidation state: in a salt it's usually smaller, and in an alloy it also counts how the atoms share the space.", "Our own script averages the atoms' charges, and gives any maximum of the density on a bond between two like atoms of a non-metal or metalloid to those atoms.", "The values leave out spin–orbit coupling.", "The remaining notes are on the crystal's structure and ground state.", "In a wide-gap oxide of Ti, V, Nb, Ta, Mo or W, the gap in r²SCAN is typically 0 to 15% below the measured edge of absorption, by our tests."], "values": {"mean_charges_e": {"Tl": 0.87, "Ge": 2.53, "Ta": 3.12, "O": -1.29}, "mean_basin_volumes_Å3": {"Tl": 32.0, "Ge": 7.9, "Ta": 8.9, "O": 16.4}}, "structure": {"cell": {"a": 7.047, "c": 10.196}, "sites": [["Tl", "2a", 0, 0, 0], ["Ge", "6k", 0.4511, 0.0445, 0.25], ["Ta", "2c", "1/3", "2/3", 0], ["O", "6k", 0.4032, 0.2666, 0.25], ["O", "12l", 0.1063, 0.4333, 0.1102]], "relaxed_in": "r²SCAN", "starting_structure": "a measured one from the Crystallography Open Database"}, "ground_state": {"method": "r²SCAN", "program": "our DFT code", "energy_above_hull_meV_per_atom": 15, "magnetic_order": "none"}, "notes_on_the_results": {"notes": ["The basins leave out 3% of the cell, where the density is under 0.001 electrons per bohr³."]}, "run_times": {"this_property": ["Our DFT code, r²SCAN single point with Bader charges (28 atoms, 108 k-points): 52 s on 4 vCPUs (AMD EPYC)."]}}